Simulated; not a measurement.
{"formula": "CsMgPO4·6H2O", "space_group": "P6_3mc", "property": "refractive index and optical absorption", "method": {"name": "r²SCAN+rVV10 by independent particles, moved to HSE06's gap, without excitons, local fields, phonons or spin–orbit coupling", "program": "dft", "known_error": "In our tests on 54 crystals with direct gaps over 1.2 eV, it missed the refractive index measured below the gap by 3% on average, while Abbe numbers were about a quarter too high, and absorption near the edge was often only half the measured."}, "notes": ["Local fields would lower the index and the absorption most for light polarised perpendicular to its layers. In our tests on four layered semiconductors, that index less the one within the layers was 0.2 to 0.6 too high, so a large birefringence may be half the real one, and a small one many times too small or of the wrong sign.", "The onsets share the error of HSE06's gap. In our tests on 19 crystals other than halides to which it gave over 6 eV, HSE06 missed the measured gap, mostly an edge of absorption, by 0.65 eV on average, and was usually too narrow.", "The remaining notes are on the crystal's structure and ground state.", "The gap in r²SCAN+rVV10 is typically 20 to 30% too narrow, by our tests."], "values": {"refractive_index_at_long_wavelengths": 1.51, "electronic_permittivity": 2.28, "refractive_index_at_589_nm": 1.52, "refractive_index_at_589_nm_by_polarisation": {"across c": 1.52, "along c": 1.53}, "birefringence_at_long_wavelengths": 0.01, "birefringence_at_589_nm": 0.01, "abbe_number": 82, "onset_of_direct_absorption_at_1_per_μm_eV": 8.05, "onset_above_band_gap_eV": 1.24, "onset_of_direct_absorption_at_10_per_μm_eV": 8.48, "direct_absorption_at_589_nm_per_μm": 0, "efficiency_of_an_ideal_solar_cell_0.5_μm_thick_by_direct_absorption_percent": 0.0}, "structure": {"cell": {"a": 6.8, "c": 12.026}, "sites": [["Cs", "2b", "1/3", "2/3", -0.0049], ["Mg", "2b", "1/3", "2/3", 0.3807], ["H", "6c", 0.116, 0.884, 0.4264], ["H", "6c", 0.1626, 0.8374, 0.5516], ["H", "12d", 0.0195, 0.393, 0.7439], ["P", "2a", 0, 0, 0.2219], ["O", "2a", 0, 0, 0.3503], ["O", "6c", 0.124, 0.876, 0.6805], ["O", "6c", 0.186, 0.814, 0.4722], ["O", "6c", 0.4801, 0.5199, 0.2838]], "relaxed_in": "r²SCAN+rVV10", "starting_structure": "a measured one from the Crystallography Open Database"}, "ground_state": {"method": "r²SCAN+rVV10", "program": "dft", "energy_above_hull_meV_per_atom": 0, "magnetic_order": "none"}, "notes_on_the_results": {"notes": ["Every transition is moved up by 1.25 eV, which makes the least direct gap 6.81 eV, as in HSE06. That is also its band gap.", "The transition across r²SCAN+rVV10's least direct gap, at Γ, is forbidden or nearly so: its Kane energy 2|p|²/m is under 0.01 eV. The first transition at that point whose mean Kane energy is 1 eV or more lies 1.46 eV higher.", "Direct absorption that is under 1 per μm, but can still matter in a thick piece, begins at the least direct gap of 6.81 eV.", "The polarisations' onsets lie close together: their spread, from where one reaches 1 per μm to where all do, is 0.07 eV.", "Up to 14 eV, the mean ε₂, smoothed by 0.1 eV, has peaks of 1.9 at 10.3 eV, 2.0 at 11.6 eV and 2.2 at 13.5 eV."]}, "run_times": {"this_property": ["HSE06 single point with band energies (50 atoms, 18 k-points, bands at 2 k-points): 33 s on 16 vCPUs (AMD EPYC).", "r²SCAN+rVV10 single point with independent-particle optics (50 atoms, 48 k-points, 222 bands, k·p interpolation between the k-points): 34 s on 16 vCPUs (AMD EPYC).", "r²SCAN+rVV10 single point with independent-particle optics (50 atoms, 48 k-points, 1 k-point for the optics, 86 empty bands): 22 s on 16 vCPUs (AMD EPYC).", "Together these used 24 vCPU-minutes."]}}